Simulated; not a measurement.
{"formula": "CrHf3S6", "space_group": "R-3", "property": "plasma frequency and Fermi velocity", "method": {"name": "r²SCAN", "program": "The DFT code and BoltzTraP2 26.3.1", "known_error": "In our tests on 28 metals, its plasma frequencies missed the measured ones by 13% in the median and were mostly too high, most of all in the magnets Fe and FeSn, at 1.7 and 2.6 times the measured."}, "notes": ["BoltzTraP2 interpolated the bands from 774 irreducible k-points. The sums over the Fermi surface are at 300 K, without spin–orbit coupling. The plasma frequency is Drude's, unscreened. All electrons are taken to have one mean free path λ, which isn't calculated. Correlations that make electrons heavier are left out.", "These are the figures of the magnetic order that is given, and can change much with that order.", "The remaining notes are on the crystal's structure and ground state.", "Without a U, r²SCAN can turn an insulating sulfide or selenide with moments into a metal, as r²SCAN did GaV₄S₈ in our tests, though most such metals had no gap in HSE06 either.", "r²SCAN can give a metal moments that are too large, or that the real one lacks, and can choose the wrong order.", "r²SCAN puts the magnetic metals Cr, Fe and Co too low in energy beside many of their compounds, so this crystal's energy above the hull may be too high."], "structure": {"cell": {"a": 6.2, "c": 18.274}, "sites": [["Cr", "3a", 0, 0, 0], ["Hf", "3b", 0, 0, 0.5], ["Hf", "6c", 0, 0, 0.1727], ["S", "18f", 0.0044, 0.3286, 0.0843]], "relaxed_in": "r²SCAN", "starting_structure": "a calculated one from the Alexandria database"}, "values": {"plasma_frequency_eV": 2.27, "rms_fermi_velocity_1e5_m_per_s": 3.85, "resistivity_times_mean_free_path_1e-16_ohm_m2": 39.7, "lowest_plasma_frequency_eV": 0.59, "highest_plasma_frequency_eV": 2.75, "resistivity_times_mean_free_path_along_best_axis_1e-16_ohm_m2": 27.2, "resistivity_times_mean_free_path_along_worst_axis_1e-16_ohm_m2": 506}, "ground_state": {"method": "r²SCAN", "program": "dft", "energy_above_hull_meV_per_atom": 6, "magnetic_order": "antiferromagnetic"}, "notes_on_the_results": {"notes": ["The plasma frequency is 2.75 eV in the ab plane and 0.59 along c, with a root mean square of 2.27. On their own k-mesh, these sums have 0.27 states per eV and atom at the Fermi level.", "The resistivity times λ is 27.2 × 10⁻¹⁶ Ω m² in the ab plane and 506 along c, with a harmonic mean of 39.7."]}, "run_times": {"this_property": ["r²SCAN single point with band energies, 8 runs (20 atoms, 256 k-points, spin-polarised): from 35 s (bands at 98 k-points) to 3.3 min (bands at 320 k-points) on 16 vCPUs (AMD EPYC), summing to 13 min.", "BoltzTraP2, band interpolation and Boltzmann transport, 4 runs (20 atoms, 16 bands): from 3 s (42 irreducible k-points) to 6 s (774 irreducible k-points) on 4 vCPUs (Intel Xeon), summing to 19 s.", "Together these used 3.6 vCPU-hours."]}}